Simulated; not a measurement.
{"title": "HF breaking the Ge–Ge back bond of (*Ge)(*GeH)₂Ge(OH), on Ge(110), with one H on each top Ge atom", "sort": "cleavage of a back bond", "process": "chemical etching, by neutral molecules or atoms in a vacuum, with no ions, light or solvent", "equation": "(*Ge)(*GeH)₂Ge(OH) + HF(g) → (*GeH)₂GeF(OH) + *GeH", "notation": "A star marks an atom that is bound to the rest of the solid, a dot a dangling bond, and (g) one molecule or atom in the gas.", "surface": "Ge(110), with one H on each top Ge atom. On the reacting Ge atom, OH took the place of H.", "molecules": ["HF, hydrogen fluoride"], "series": [{"series": "A molecule breaks one of a surface atom's bonds (the proton's relay: none; the surface: Ge(110), with one H on each top Ge atom; the site: 1; the bond: to *Ge (a back bond); the atom's end groups: (OH); the atom's bonds to the solid: 3)", "what_changes": "the etchant", "here": "HF"}, {"series": "A molecule breaks one of a surface atom's bonds (the etchant: HF; the proton's relay: none; the surface: Ge(110), with one H on each top Ge atom; the site: 1; the atom's end groups: (OH); the atom's bonds to the solid: 3; the kind of bond: one to the solid)", "what_changes": "the bond", "here": "to *Ge (a back bond)"}, {"series": "A molecule breaks one of a surface atom's bonds (the etchant: HF; the proton's relay: none; the surface: Ge(110), with one H on each top Ge atom; the site: 1; the bond: to *Ge (a back bond); the atom's bonds to the solid: 3)", "what_changes": "the atom's end groups", "here": "(OH)"}, {"series": "A molecule breaks one of a surface atom's bonds (the etchant: HF; the proton's relay: none; the atom's end groups: (OH); the atom's bonds to the solid: 3; the kind of bond: one to the solid)", "what_changes": "the surface and its site, and where an atom has unlike bonds the one that breaks", "here": "Ge(110), with one H on each top Ge atom; site 1; (*Ge)(*GeH)₂Ge(OH); bond to *Ge (a back bond)"}, {"series": "A molecule breaks one of a surface atom's bonds (the etchant: HF; the proton's relay: none; the surface: Ge(110), with one H on each top Ge atom; the site: 1; the atom's end groups at first: (OH); the kind of bond: one to the solid; the earlier steps' gas: H₂O)", "what_changes": "the number of earlier steps on that atom, and where an atom has unlike bonds the one that breaks", "here": "0, (*Ge)(*GeH)₂Ge(OH), bond to *Ge (a back bond)"}], "method": {"slab": "The slab was cut from the bulk crystal, with 5 atomic layers and an H-capped back. The lowest layer and its H are held. For this record DFT relaxed all but the 24 held atoms of the slab's 85 (Ge₆₀H₂₄O), in a periodic cell of 12.00 by 11.31 Å at 90° (1.36 nm²) that is 27.5 Å high. The cell's sides and the held atoms' places were set beforehand, with our DFT code, another plane-wave PAW code.", "dft": "Plane-wave PAW DFT in VASP 6.6.1, with a cutoff of 500 eV, a 2×2 mesh of k-points shifted from Γ by 0.5 and 0.5 of a step, Gaussian smearing of 0.01 eV and a dipole correction. Each gas is one molecule in a box, at the same cutoff. The PAW datasets are VASP's F_GW_new, Ge_GW, Ge_d, H_GW and O_GW_new, whose projectors are applied in real space on slabs. Of an element's two, the one with the d shell as valence is for its atoms in the bonds that the search named, those that leave, those bound to N, O or F before the step, and a gas's. Structures were converged on r²SCAN+rVV10's own forces, to 0.045 eV/Å unless a doubt says otherwise, by our optimiser, in which a learned potential only chooses the next point. Each energy is then a single point from a fresh start, with its total moment held at a whole number. Where a closed shell on a slab had orbitals that polarise easily, or a narrow gap, a start with opposed moments was tried too, and a triplet if that won, if the gap was narrow or, in r²SCAN+rVV10, if one atom had filled and empty levels close together. A molecule with a small gap was tried at other total moments. Other methods began from r²SCAN+rVV10's moments, and on a slab kept an open shell's total. The lowest state is given, and that search can miss a lower one. The values in HSE06-D3(BJ), rev-vdW-DF2 and RPBE are such single points on r²SCAN+rVV10's structures, and not those methods' own minima or saddles. RPBE has no dispersion term, so can put a state that dispersion binds, as it does a large adsorbed molecule, far too high. Short launches in RPBE start each run, seed its spins, and print the charges of r²SCAN+rVV10's orbitals, which they then hold still. Their energies and forces, of which VASP can warn, aren't used. HSE06's exact exchange is on VASP's coarser grid (PRECFOCK = Fast), which by an estimate puts about 1% of such cases off by 0.02 to 0.05 eV, or over 10% of a small value.", "search": "Paths were searched with the potential PET-MAD (PET-MAD-S 1.6, learned from r²SCAN without spin), with D3(BJ) added. From 1 choice of reacting atoms it relaxed 104 poses with the bonds half made, tried to climb from 10 of them to saddles, and drove the bonds from 10 other starts, and found 11 paths, repeats included. 3 of the lowest paths were then tried in DFT. The record gives one that runs downhill from the gas if there is one, and otherwise the lowest, preferring those without side reactions. Each saddle has a negative curvature in DFT, and was followed down on both sides. A lower path, or another reaction altogether, may exist. Any barrier between the gas and the path's start wasn't searched for in DFT. Beside those counts, a second search from 31 new starts, with another learned potential, offered DFT one further path. The lowest product was also sought by a second search, from new starts.", "clusters": "A value “on a cluster” is the slab's in HSE06-D3(BJ), plus the named method's less HSE06-D3(BJ)'s on H17FGe7O, which is cut from each structure around the reacting atoms, with H on its 13 cut bonds. A gas is its own cluster. Those runs are PySCF's, all-electron and scalar-relativistic (X2C), with density fitting and no counterpoise correction. The functionals are in x2c-TZVPPall with added diffuse functions, and the VV10 and rVV10 terms are evaluated on densities that were converged without them. Whatever the cluster leaves out, such as most of a molecule's binding by dispersion, stays the hybrid's. As a test of the cut, the change from r²SCAN+rVV10 to HSE06-D3(BJ) in the barrier differs by 0.01 eV between cluster and slab, or 0% of that value. In six steps of deposition, ωB97M-V's values on a cluster lay a mean 0.07 eV (6%) from its values on the whole slab in our DFT code, mostly binding more, and 0.19 eV (25%) for one adsorption.", "zero_point_terms": "They are harmonic, from the vibrations of 13 atoms at and around the reacting bonds, with all the others held. DFT's are from central differences of 0.03 Å, which soften the turning of an X–H, so that a free H₂'s or HF's reads up to about 200i cm⁻¹. "}, "known_errors": ["Where 17 saddles from the same search were set against experiments, mostly for small molecules on silicon and metals, r²SCAN+rVV10's energy from the gas was off by 0.38 eV on average (70% of their mean size), and too low in 16. Against seven measured activation energies of eliminations from silanes, halodisilanes and germanes in the gas, r²SCAN+rVV10 with zero-point terms was off by 0.18 eV on average (8%), and missed our mark on the changes between like reactions (0.28 eV off, or about 100% of their mean size). On those molecules ωB97M-V (7%) and CCSD(T) (5%) met our marks. The highest step of one atom's removal didn't predict the measured activation energies of eight whole etches of Si and SiO₂, and missed our mark. Three of those, all by halogens or their atoms, had a stage for which no path to a stable product was found, and the other five were off by 0.8 eV on average (about 80%). These checks, and any counts of repeated searches, are from calculations in our DFT code, another code. The quickest 26 of 28 steps that were searched afresh in both codes had the same sort of outcome, though in one a search found only a part of the path. Their r²SCAN+rVV10 barriers and other energies differed by a mean 0.018 eV (under 2%), and by at most 0.05 eV but for two reaction energies (0.13 and 0.28 eV), whose searches probably found different products. The other 2 weren't compared.", "In a random 44 steps with a whole barrier, a harder search from another seed moved that by a mean 0.04 eV (3%), and lowered no highest saddle by over 0.05 eV, but in two it found only a barrier 0.3 or 0.5 eV (5 or 48%) higher. Of eight with a partial or stray path, it lowered one by 1.05 eV (75% of those barriers' mean). Of 11 with no barrier, it gave a saddle in one. ", "Energies are electronic ones, extrapolated to no smearing, with no zero-point, thermal or entropy terms and no spin–orbit coupling. They hold for this slab and coverage, and the slab's size wasn't varied for this case."], "reacting_bonds": {"mechanism_searched": "The reacting Ge atom gains F, and the Ge atom from which it parts gains H.", "site_and_mechanism": "directly", "bonds_to_form": ["Ge49–F86", "Ge45–H87"], "bonds_to_break": ["F86–H87", "Ge49–Ge45"]}, "outcome": "One saddle was found on the path.", "values": [{"quantity": "barrier", "definition": "The energy of the saddle less that of the adsorbed complex. The path itself starts 0.05 eV above the latter, and no barrier between those two was calculated.", "eV": {"r²SCAN+rVV10": 1.86, "HSE06-D3(BJ)": 2.0, "rev-vdW-DF2": 1.72, "RPBE": 1.78, "ωB97M-V on a cluster": 2.04}, "agreement": "The slab's 3 methods with dispersion span 0.28 eV, or 15% of r²SCAN+rVV10's value.", "zero_point_term_to_add_eV": {"r²SCAN+rVV10": -0.07}}, {"quantity": "saddle's energy from the gas", "definition": "The energy of the saddle less that of the reactants apart. It's negative where the saddle lies below the gas's level.", "eV": {"r²SCAN+rVV10": 1.31, "HSE06-D3(BJ)": 1.47, "rev-vdW-DF2": 1.2, "RPBE": 1.47, "ωB97M-V on a cluster": 1.53}, "agreement": "The slab's 3 methods with dispersion agree on the sign, and span 0.27 eV, or 21% of r²SCAN+rVV10's value. RPBE, without dispersion, has the same sign as r²SCAN+rVV10.", "zero_point_term_to_add_eV": {"r²SCAN+rVV10": 0.01}}, {"quantity": "reverse barrier", "definition": "The energy of the saddle less that of the path's end.", "eV": {"r²SCAN+rVV10": 1.35, "HSE06-D3(BJ)": 1.31, "rev-vdW-DF2": 1.21, "RPBE": 1.35, "ωB97M-V on a cluster": 1.54}, "agreement": "The slab's 3 methods with dispersion span 0.14 eV, or 10% of r²SCAN+rVV10's value.", "zero_point_term_to_add_eV": {"r²SCAN+rVV10": 0.01}}, {"quantity": "adsorption energy", "definition": "The energy of the adsorbed complex less that of the reactants apart. It's negative where the gas binds, before it reacts. Only places near the reacting sites were searched.", "eV": {"r²SCAN+rVV10": -0.55, "HSE06-D3(BJ)": -0.53, "rev-vdW-DF2": -0.52, "RPBE": -0.3, "ωB97M-V on a cluster": -0.51}, "agreement": "The slab's 3 methods with dispersion agree on the sign, and span 0.03 eV, or 5% of r²SCAN+rVV10's value. RPBE, without dispersion, has the same sign as r²SCAN+rVV10.", "zero_point_term_to_add_eV": {"r²SCAN+rVV10": 0.08}}, {"quantity": "reaction energy"}], "rate_constants": {"about": "log₁₀ of rates in s⁻¹ over one saddle at one site, by harmonic transition-state theory. Each takes its method's energies, and r²SCAN+rVV10's quantum vibrations of the atoms that the zero-point terms cover, with those under 50 cm⁻¹ raised to that. The spread is that of the methods with dispersion. It isn't the whole error, since tunnelling, other paths, anharmonic motion and the other atoms' entropy are left out. None is given where a barrier is too low for the theory, or from a molecule that the method binds by under 3kT. They haven't been checked against measurements, and aren't rates of growth or etching.", "tables": [{"of": "From the gas over the saddle. It's for a free site and an ideal gas at 1 Torr, and holds while adsorbed molecules mostly desorb again. None is given where they would mostly fill the site.", "rates": [{"celsius": 25, "log10_per_second": {"r²SCAN+rVV10": -18.9, "HSE06-D3(BJ)": -21.5, "rev-vdW-DF2": -17.0, "RPBE": -21.7, "ωB97M-V on a cluster": -22.7}, "spread_in_decades": 5.7}, {"celsius": 250, "log10_per_second": {"r²SCAN+rVV10": -9.4, "HSE06-D3(BJ)": -10.9, "rev-vdW-DF2": -8.3, "RPBE": -11.0, "ωB97M-V on a cluster": -11.6}, "spread_in_decades": 3.3}, {"celsius": 600, "log10_per_second": {"r²SCAN+rVV10": -4.3, "HSE06-D3(BJ)": -5.2, "rev-vdW-DF2": -3.6, "RPBE": -5.2, "ωB97M-V on a cluster": -5.6}, "spread_in_decades": 2.0}]}, {"of": "From the adsorbed complex over the saddle. The molecule can desorb instead, so this doesn't rank gases by how readily they react.", "rates": [{"celsius": 25, "log10_per_second": {"r²SCAN+rVV10": -18.1, "HSE06-D3(BJ)": -20.3, "rev-vdW-DF2": -15.7, "RPBE": -16.6, "ωB97M-V on a cluster": -21.1}, "spread_in_decades": 5.4}, {"celsius": 250, "log10_per_second": {"r²SCAN+rVV10": -4.9, "HSE06-D3(BJ)": -6.2, "rev-vdW-DF2": -3.6, "RPBE": -4.1, "ωB97M-V on a cluster": -6.7}, "spread_in_decades": 3.1}, {"celsius": 600, "log10_per_second": {"r²SCAN+rVV10": 2.1, "HSE06-D3(BJ)": 1.3, "rev-vdW-DF2": 2.9, "RPBE": null, "ωB97M-V on a cluster": 1.0}, "spread_in_decades": 1.9}]}, {"of": "Backwards from the path's end over the saddle.", "rates": [{"celsius": 25, "log10_per_second": {"r²SCAN+rVV10": -10.5, "HSE06-D3(BJ)": -9.8, "rev-vdW-DF2": -8.0, "RPBE": -10.5, "ωB97M-V on a cluster": -13.7}, "spread_in_decades": 5.7}, {"celsius": 250, "log10_per_second": {"r²SCAN+rVV10": -0.5, "HSE06-D3(BJ)": -0.1, "rev-vdW-DF2": 0.9, "RPBE": -0.5, "ωB97M-V on a cluster": -2.3}, "spread_in_decades": 3.2}, {"celsius": 600, "log10_per_second": {"r²SCAN+rVV10": 4.8, "HSE06-D3(BJ)": 5.1, "rev-vdW-DF2": 5.7, "RPBE": 4.8, "ωB97M-V on a cluster": 3.8}, "spread_in_decades": 1.9}]}]}, "notes": ["A separate search over sites and conformers found no product of this equation alone that lies more than 0.05 eV below this path's."], "states": {"about": "All of these are r²SCAN+rVV10's, unless a key names another method. An atom's number is its place in the cell, and a bonded neighbour is any atom within about 1.3 times the sum of the covalent radii, which at a saddle can be a mere contact. Energies count from the surface before the step, with any arriving gas far away. An imaginary wavenumber is from DFT's curvature along a direction that the optimiser's model gave, so its size is roughly a lower limit. Stiff vibrations are the harmonic ones above 1300 cm⁻¹, of the atoms around the reacting bonds alone. A slab's gap and edges are those of the whole thin slab at its k-points, surface states and underside included, so they aren't the material's own. Those points omit Γ, so they can overstate even the slab's gap, and serve only to compare states. Where a molecule has no bound empty level, its LUMO is a state of its box. The dipole is the whole cell's, and is positive where its positive end is on top. Bader's charges are left out where their basins were doubtful, and on a slab with covalent bonds between like atoms, where their signs can mislead. Hirshfeld's are on another scale, and are usually several times smaller. ", "in_order": [{"state": "the surface before the step", "is": "a minimum", "lengths_Å": {"Ge49–Ge45": 2.45}, "stiff_vibrations_per_cm": [2067, 2072, 3742], "bonded_neighbours_Å": {"Ge45": "Ge49 2.45, Ge28 2.45, Ge37 2.45, Ge39 2.45", "Ge49": "O84 1.81, Ge57 2.43, Ge55 2.44, Ge45 2.45"}, "hirshfeld_charges_e": {"Ge45": -0.01, "Ge49": 0.17}, "gap_eV": {"r²SCAN+rVV10": 2.12, "HSE06-D3(BJ)": 2.47}, "band_edges_from_the_vacuum_eV": {"r²SCAN+rVV10": {"highest_filled": -5.12, "lowest_empty": -3.0}, "HSE06-D3(BJ)": {"highest_filled": -5.3, "lowest_empty": -2.83}}, "dipole_e_Å": -0.13}, {"state": "the arriving gas", "is": "a molecule of HF", "lengths_Å": {"F86–H87": 0.92}, "stiff_vibrations_per_cm": [4055], "bonded_neighbours_Å": {"F86": "H87 0.92", "H87": "F86 0.92"}, "hirshfeld_charges_e": {"F86": -0.22, "H87": 0.22}, "homo_lumo_gap_eV": {"r²SCAN+rVV10": 9.72, "HSE06-D3(BJ)": 10.73}}, {"state": "the adsorbed complex", "is": "a minimum off the path, the lowest that was found with the gas whole, which may lie at another site", "energy_eV": -0.55, "lengths_Å": {"F86–H87": 0.96, "H87–O84": 1.57, "F86–O84": 2.52}, "stiff_vibrations_per_cm": [2072, 2081, 3262, 3718], "bonded_neighbours_Å": {"O84": "H85 0.97, Ge49 1.84", "F86": "H87 0.96", "H87": "F86 0.96"}, "hirshfeld_charges_e": {"O84": -0.26, "F86": -0.25, "H87": 0.11}, "gap_eV": {"r²SCAN+rVV10": 2.11, "HSE06-D3(BJ)": 2.46}, "dipole_e_Å": -0.41}, {"state": "the path's start", "is": "a minimum", "energy_eV": -0.5, "lengths_Å": {"Ge49–F86": 4.27, "Ge45–H87": 4.21, "F86–H87": 0.96, "Ge49–Ge45": 2.44}}, {"state": "the saddle", "is": "a saddle", "energy_eV": 1.31, "lengths_Å": {"Ge49–F86": 2.22, "Ge45–H87": 2.08, "F86–H87": 1.0, "Ge49–Ge45": 3.29}, "angles_deg": {"H87–F86–Ge49": 84, "Ge45–Ge49–F86": 64, "F86–H87–Ge45": 166, "Ge49–Ge45–H87": 45}, "stiff_vibrations_per_cm": [2032, 2059, 2567, 3786], "bonded_neighbours_Å": {"Ge45": "Ge28 2.47, Ge37 2.47, Ge39 2.48", "Ge49": "O84 1.79, F86 2.22, Ge55 2.43, Ge57 2.44", "F86": "H87 1.00, Ge49 2.22", "H87": "F86 1.00"}, "hirshfeld_charges_e": {"Ge45": -0.06, "Ge49": 0.29, "F86": -0.12, "H87": 0.09}, "gap_eV": {"r²SCAN+rVV10": 1.7, "HSE06-D3(BJ)": 2.08}, "dipole_e_Å": -0.02}, {"state": "the path's end", "is": "a minimum", "energy_eV": -0.04, "lengths_Å": {"Ge49–F86": 1.77, "Ge45–H87": 1.54, "F86–H87": 2.41, "Ge49–Ge45": 3.99}, "stiff_vibrations_per_cm": [2047, 2067, 2082, 3789], "bonded_neighbours_Å": {"Ge45": "H87 1.54, Ge28 2.43, Ge39 2.44, Ge37 2.44", "Ge49": "F86 1.77, O84 1.79, Ge55 2.45, Ge57 2.46", "F86": "Ge49 1.77", "H87": "Ge45 1.54"}, "hirshfeld_charges_e": {"Ge45": 0.05, "Ge49": 0.33, "F86": -0.25, "H87": -0.08}, "gap_eV": {"r²SCAN+rVV10": 2.15, "HSE06-D3(BJ)": 2.5}, "dipole_e_Å": -0.16}]}, "structures": {"about": "Positions in Å of the reacting groups and the atoms that hold them, with the vacuum along +z. The minima and saddles are r²SCAN+rVV10's. The slab is periodic in its plane, so two bonded atoms may be printed a cell apart.", "the path's start": "Ge28 6.00 1.41 11.25; Ge37 3.99 -1.44 13.23; Ge39 8.02 -1.44 13.23; Ge45 6.00 -0.05 13.23; Ge49 6.00 1.45 15.15; Ge55 3.98 2.82 15.21; Ge57 8.02 2.82 15.20; O84 6.03 0.40 16.68; F86 6.00 -1.88 17.81; H87 5.98 -1.06 17.32", "the saddle": "Ge28 6.00 1.39 11.30; Ge37 4.08 -1.39 13.22; Ge39 7.92 -1.39 13.22; Ge45 6.00 0.15 13.43; Ge49 5.99 2.26 15.96; Ge55 3.78 3.00 15.26; Ge57 8.20 2.99 15.25; O84 5.87 2.54 17.72; F86 6.14 0.10 16.49; H87 6.12 -0.04 15.50", "the path's end": "Ge28 6.00 1.41 11.19; Ge37 4.00 -1.43 13.23; Ge39 8.00 -1.43 13.23; Ge45 6.00 -0.05 13.13; Ge49 5.99 2.32 16.35; Ge55 3.85 3.00 15.35; Ge57 8.14 2.99 15.34; O84 5.87 3.08 17.96; F86 6.05 0.60 16.73; H87 6.00 0.91 14.34"}, "run_times": ["relaxations with the learned potential PET-MAD and D3(BJ) (85 atoms): 67 s on 8 vCPUs (AMD EPYC).", "search for the step's paths with the learned potential PET-MAD and D3(BJ) (87 atoms): 2,296 s on 16 vCPUs (Intel Xeon).", "starts for a second search with the learned potential PET-MAD and D3(BJ) (87 atoms): 257 s on 8 vCPUs (AMD EPYC).", "searches for saddles and their ends with a learned potential, and not DFT (87 atoms): 51 s on one shared H100.", "single points on a second search's paths with the learned potential PET-MAD and D3(BJ) (87 atoms): 57 s on 4 vCPUs (AMD EPYC).", "search for the lowest product with the learned potential PET-MAD and D3(BJ) (87 atoms): 302 s on 16 vCPUs (Intel Xeon).", "first guesses at the step's saddles with the learned potential PET-MAD and D3(BJ) (87 atoms): 214 s on 16 vCPUs (AMD EPYC).", "relaxations with a learned potential, and not DFT (87 atoms): 16 s on one shared H100.", "checks of the proposed structures with the learned potential PET-MAD and D3(BJ) (87 atoms): 15 s on 8 vCPUs (Intel Xeon).", "single points of a molecule or a capped cluster in HSE06-D3(BJ), ωB97M-V, r²SCAN+rVV10, in a triple-zeta basis, in PySCF, 4 runs (24 to 26 atoms): 208 to 481 s each on 16 vCPUs (Intel Xeon).", "single points of a molecule or a capped cluster in HSE06-D3(BJ), ωB97M-V, r²SCAN+rVV10, in a triple-zeta basis, in PySCF (2 atoms): 10 s on 8 vCPUs (AMD EPYC)."]}